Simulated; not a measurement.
{"formula": "Sr3Au2In9", "space_group": "Immm", "property": "Bader charges", "method": {"name": "r²SCAN, with Bader's analysis of the density", "program": "our DFT code", "known_error": "In our tests on over 100 crystals, our DFT code's and VASP's mean charges of an element differed by 0.01 e in the median, and by about 0.3 e at most, in perchlorates, where our DFT code's match a calculation with all the electrons."}, "notes": ["Sites are numbered by element in the order of the structure's list, and are given only where an element's atoms differ by 0.05 e or more.", "A Bader charge is not an oxidation state: in a salt it's usually smaller, and in an alloy it also counts how the atoms share the space.", "Our own script averages the atoms' charges, and gives any maximum of the density on a bond between two like atoms of a non-metal or metalloid to those atoms.", "Electrons between the atoms, as in an electride, count as an atom's unless the density has a maximum there.", "The values leave out spin–orbit coupling."], "structure": {"cell": {"a": 4.801, "b": 11.097, "c": 13.819}, "sites": [["Sr", "2a", 0, 0, 0], ["Sr", "4i", 0, 0, 0.3123], ["Au", "4h", 0, 0.1979, 0.5], ["In", "2d", 0.5, 0, 0.5], ["In", "8l", 0, 0.2821, 0.135], ["In", "8l", 0, 0.3681, 0.3432]], "relaxed_in": "r²SCAN", "starting_structure": "a calculated one from the Alexandria database"}, "values": {"mean_charges_e": {"Sr": 1.36, "Au": -1.0, "In": -0.23}, "charges_of_unlike_sites_e": {"In1": -0.07, "In2": -0.14, "In3": -0.35}, "mean_basin_volumes_Å3": {"Sr": 20.5, "Au": 28.2, "In": 27.8}}, "ground_state": {"method": "r²SCAN", "program": "our DFT code", "energy_above_hull_meV_per_atom": 50, "magnetic_order": "none"}, "run_times": {"this_property": ["Our DFT code, r²SCAN single point with Bader charges (14 atoms, 288 k-points): 18 s on 16 vCPUs (Intel Xeon)."]}}